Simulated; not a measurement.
{"formula": "LaY3Cr4O12", "space_group": "Pm", "property": "magnetic ordering temperature, exchange couplings and magnons", "method": {"name": "r²SCAN linear response, with a classical Monte Carlo", "program": "The DFT code and UppASD 6.0.2"}, "notes": ["The spins are turned slightly, with all the electrons free to relax, and the energy is mapped on E = −Σ J e·e over pairs of unit vectors, so a positive J favours parallel spins.", "The magnons are from linear spin-wave theory without anisotropy.", "The response leaves out the U with which the crystal was relaxed.", "The Curie–Weiss temperature is much rougher than an ordering temperature, and can have the wrong sign where couplings compete.", "A coupling's neighbours are the number of such pairs that an atom of its first site has, on average.", "With the same couplings, quantum spins S would have mean-field and Curie–Weiss temperatures (S + 1)/S times as large as these classical ones.", "An element's sites are numbered as they come in the structure.", "The remaining notes are on the crystal's structure and ground state.", "In our tests on oxides, the gap in r²SCAN with a U missed measured ones by 0.5 eV on average, and was about as often too wide as too narrow.", "r²SCAN+U can choose the wrong magnetic order, or give one to a crystal that really has none."], "structure": {"cell": {"a": 5.317, "b": 7.621, "c": 5.53, "beta": 90.06}, "sites": [["La", "1a", 0.0008, 0, -0.0003], ["Y", "1a", 0.4741, 0, 0.5125], ["Y", "1b", 0.5067, 0.5, 0.3907], ["Y", "1b", 0.9749, 0.5, 0.8854], ["Cr", "2c", 0.4898, 0.2542, 0.9523], ["Cr", "2c", 0.9928, 0.2534, 0.4504], ["O", "1a", 0.5647, 0, 0.9167], ["O", "1a", 0.8883, 0, 0.4368], ["O", "1b", 0.0952, 0.5, 0.4832], ["O", "1b", 0.3853, 0.5, 0.9903], ["O", "2c", 0.1961, 0.209, 0.7428], ["O", "2c", 0.3006, 0.2021, 0.2573], ["O", "2c", 0.6933, 0.3063, 0.6559], ["O", "2c", 0.7929, 0.3066, 0.1527]], "relaxed_in": "r²SCAN+U (U = 1 eV on Cr)", "starting_structure": "a guess, made by putting other elements into another crystal's structure, and relaxing or resizing it with learned potentials"}, "values": {"neel_temperature_K": 106, "mean_field_temperature_K": 157, "curie_weiss_temperature_K": -166, "model_keeps_the_order": true, "magnon_bandwidth_meV": 29, "fastest_magnon_speed_km_per_s": 10, "slowest_magnon_speed_km_per_s": 7.8, "mean_spins_with_what_they_induce_μB": {"Cr1": 2.93, "Cr2": 2.94}, "chief_couplings": [{"pair": "Cr1–Cr1", "distance_Å": 3.75, "neighbours": 1, "spins": "opposed", "J_meV": -1.8}, {"pair": "Cr1–Cr1", "distance_Å": 3.87, "neighbours": 1, "spins": "opposed", "J_meV": -11.8}, {"pair": "Cr2–Cr2", "distance_Å": 3.76, "neighbours": 1, "spins": "opposed", "J_meV": -4.6}, {"pair": "Cr2–Cr2", "distance_Å": 3.86, "neighbours": 1, "spins": "opposed", "J_meV": -6.5}, {"pair": "Cr1–Cr2", "distance_Å": 3.83, "neighbours": 1, "spins": "opposed", "J_meV": -10.3}, {"pair": "Cr1–Cr2", "distance_Å": 3.83, "neighbours": 2, "spins": "opposed", "J_meV": -5.7}, {"pair": "Cr1–Cr2", "distance_Å": 3.86, "neighbours": 1, "spins": "opposed", "J_meV": -7.5}]}, "ground_state": {"method": "r²SCAN+U", "program": "dft", "energy_above_hull_meV_per_atom": 13, "magnetic_order": "antiferromagnetic"}, "notes_on_the_results": {"notes": ["In this calculation it is an insulator.", "All of one atom's couplings add up to: Cr1 +41.8, Cr2 +39.4 meV. In such a sum each counts as positive where it favours this order. The model fades them out between 7 and 14 Å, and each sum is of the faded ones, though the chief couplings are given whole. In the model, parallel spins lie 42 meV per spin above this order, with the structure held.", "In the model this order is stable against every small turn, so no spiral, canting or other order lies lower.", "The response is on a k-mesh of 108 points, with a smearing of 0.05 eV.", "For Cr, Mn, Fe and Ni, r²SCAN's couplings are usually too strong (judging by Alaei et al., arXiv:2504.15764). Classical spins order too low, which partly hides that in the temperature."]}, "run_times": {"this_property": ["r²SCAN single point (20 atoms, 72 k-points, spin-polarised, light settings): 14 s on 16 vCPUs (AMD EPYC).", "r²SCAN single point with exchange couplings (20 atoms, 108 k-points, spin-polarised): 8.3 min on 16 vCPUs (Intel Xeon).", "UppASD, classical Heisenberg Monte Carlo temperature scan with the model's ground state and spin waves (4 spins and 396 couplings per cell, supercells of some thousands of spins): 1.9 min on 2 vCPUs (AMD EPYC).", "Together these used 2.3 vCPU-hours."]}}